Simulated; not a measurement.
{"title": "The residual resistivity of Ru2Al3 (Os2Al3 type) with Ru on sites of Al, 12.0 for each 100 of all its sites, which is 20% of its Al sites", "composition, at.%": {"Al": 48.0, "Ru": 52.0}, "the perfect crystal": "Ru2Al3 (Os2Al3 type), I4/mmm (139)", "series": ["The residual resistivity of Ru2Al3 (Os2Al3 type) with Ru on sites of Al", "The residual resistivity of Ru2Al3 (Os2Al3 type) with defects, about 12 for each 100 of all the crystal's sites", "The residual resistivity of aluminides with the other element on sites of Al, about 12 for each 100 of all the crystal's sites"], "method": "The Kubo–Greenwood formula, summed by our own script on the levels and velocities of plane-wave PAW DFT in VASP 6.6.1, in PBEsol, r²SCAN and LDA, all on structures that PBEsol relaxed at 400 eV on 2×2×2 k-points. Each method has one self-consistent run on each cell, on 8 other inequivalent k-points, at 400 eV, with a Gaussian smearing of 0.1 eV and the PBE PAW datasets Al and Ru. The moments are collinear and began parallel, but were free to turn over, and no other magnetic order was tried. Each spin's resistivity is fitted alone, and the two are combined in parallel, as if no spin flipped. PBEsol comes first, since r²SCAN tends to overestimate metals' moments. Since weak moments are easily lost, each run's charge first settled without spin, and moments of 1.2 μB on each Ru then had 20 steps of plain mixing, before Pulay's. The last relaxations began in the same way. The perfect crystal was run without spin. A periodic cell conducts perfectly by itself, so each one's conductivity, as a mean over directions, was summed with an added scattering rate η of 0.1 to 0.5 eV (a Lorentzian's half width), and fitted to 1/(ρ + aη) + cη. The result is the cells' mean ρ, and the extrapolation is our own. The atoms are at rest, so it leaves out phonons, as well as grain boundaries, surfaces, spin–orbit coupling and localisation beyond the cell.", "structures found by": "Three supercells of different shapes each had 120 Al and 80 Ru sites. In each, 24 random Al atoms were replaced by Ru. Each cell was shaken and relaxed on the learned potential PET-MAD, and PBEsol then relaxed its atoms and its cell. PBEsol relaxed it again with spin, both from there and from the unrelaxed sites, and the lower end was kept. The disorder is frozen in, and wasn't annealed. We didn't calculate whether the crystal would hold so much, or would hold it in this form, so a real film may instead have other defects, clusters or a second phase.", "our tests": "We compared about 680 of our results with about 3 defects for each 100 sites, in PBEsol, with the dilute limit by another method and program, which they needn't match exactly. In hosts with ample carriers, about 530 defects with no spin gave a median of 0.99 times that limit, with four fifths between 0.78 and 1.22 times, and all between 0.3 and 2.5. Another 70 weak scatterers, whose limit is under 5 µΩ·cm, gave 0.8 to 2.3 times, and 34 that were run with spin 0.2 to 1.9. In semimetals and other hosts with few carriers, 46 gave 0.1 to 3.3 times. That leaves out the cases that we call unresolved and ten whose guests lay in another place, and no larger amount was compared. The functionals share these errors, so their spread is no bound on them.", "lab check": "This method narrowly passed its lab check on crystals. r²SCAN (or PBEsol, for three with moments) was off by a factor of 1.32 on average, where our limit for passing is 1.35, against the measured residual resistivities of 21 crystals with 2 to 26% of vacancies or solutes. It gave 0.6 to 1.3 times the measured value, but 3.5 times for one nitride whose perfect crystal is unstable. It put in the right order all ten pairs that differ only in amount, and whose measured values differ by over 20%. None had interstitials or exchanged atoms, and none was of NiAl, TiN, Ru, Mo, Rh or Ir.", "doubts": ["Its moments began parallel, and its electrons' spins never flip. Unaligned moments or spin–orbit coupling could raise the value. r²SCAN tends to overestimate metals' moments.", "Some of these results are doubtful; see the notes after them."], "results": {"PBEsol": {"the residual resistivity, in µΩ·cm": 252, "the same from each cell alone, µΩ·cm": [283, 255, 220], "the same from η of 0.2 to 0.6 eV, µΩ·cm": 249, "the same for each spin alone, along the starting moments and against them, as a mean over the cells with spin, µΩ·cm": [510, 500], "the same for the perfect crystal, which should give zero, µΩ·cm": 1.5, "states at the Fermi level, per eV and atom": 0.52, "the perfect crystal's states there": 0.26, "mean and largest size of an atom's moment, μB": [0.03, 1.26], "each cell's net moment and the sum of its atoms' moments' sizes, μB": [[3.5, 3.9], [8.5, 8.9], [3.5, 3.9]]}, "r²SCAN": {"the residual resistivity, in µΩ·cm": 282, "the same from each cell alone, µΩ·cm": [309, 288, 251], "the same from η of 0.2 to 0.6 eV, µΩ·cm": 278, "the same for each spin alone, along the starting moments and against them, as a mean over the cells with spin, µΩ·cm": [570, 560], "the same for the perfect crystal, which should give zero, µΩ·cm": 1.3, "states at the Fermi level, per eV and atom": 0.43, "the perfect crystal's states there": 0.24, "mean and largest size of an atom's moment, μB": [0.07, 1.57], "each cell's net moment and the sum of its atoms' moments' sizes, μB": [[10.7, 11.5], [11.8, 15.2], [10.9, 12.6]]}, "LDA": {"the residual resistivity, in µΩ·cm": 245, "the same from each cell alone, µΩ·cm": [275, 245, 214], "the same from η of 0.2 to 0.6 eV, µΩ·cm": 242, "the same for each spin alone, along the starting moments and against them, as a mean over the cells with spin, µΩ·cm": [500, 480], "the same for the perfect crystal, which should give zero, µΩ·cm": 1.5, "states at the Fermi level, per eV and atom": 0.54, "the perfect crystal's states there": 0.26, "mean and largest size of an atom's moment, μB": [0.02, 1.12], "each cell's net moment and the sum of its atoms' moments' sizes, μB": [[2.8, 2.9], [7.0, 7.2], [2.5, 3.0]]}}, "the methods' range, as % of their mean": 14, "the resistivity over the number of defects for each 100 of all the sites, µΩ·cm": {"PBEsol": 21, "r²SCAN": 24, "LDA": 20}, "the relaxed cells, in PBEsol": {"density, g/cm³": 8.06, "the perfect crystal's density, g/cm³": 6.97, "swelling over the perfect crystal with as many sites, % by volume (unsure by 0.5 points or more)": 0.2, "the largest principal strain of any cell against the perfect crystal, at equal volumes, % (unsure by up to 2 points)": 3.8, "rms move of the atoms from their sites, Å": 0.14, "shortest and typical distance from an atom of the first element to the nearest of the second, Å": {"Al–Al": [2.59, 2.72], "Al–Ru": [2.44, 2.51], "Ru–Ru": [2.4, 2.61]}}, "the first cell": {"vectors, Å": [[12.189, -6.085, 0.01], [-6.107, -12.196, -0.002], [-0.01, 0.003, -14.546]], "atoms, Å": [["Al", 4.6, -16.76, -7.23], ["Al", 4.48, -16.76, -4.42], ["Al", -1.58, -13.72, -10.11], ["Al", -1.54, -13.82, -4.5], ["Al", 1.42, -13.67, -7.27], ["Al", 1.53, -13.76, -10.06], ["Al", 1.47, -13.79, -4.51], ["Al", 3.04, -15.17, -0.05], ["Al", 3.06, -15.23, -11.81], ["Al", 4.6, -13.65, -7.21], ["Al", 4.59, -13.74, -10.01], ["Al", 4.48, -13.75, -4.46], ["Al", 6.03, -15.23, -0.11], ["Al", 5.97, -15.23, -2.86], ["Al", 5.98, -15.22, -11.7], ["Al", 7.55, -13.74, -7.15], ["Al", 7.58, -13.69, -4.4], ["Al", -4.6, -10.66, -7.21], ["Al", -4.64, -10.49, -10.1], ["Al", -4.62, -10.61, -4.38], ["Al", -3.05, -12.19, -2.84], ["Al", -3.11, -12.08, -11.73], ["Al", -1.51, -10.69, -7.23], ["Al", -1.53, -10.57, -10.11], ["Al", -1.49, -10.64, -4.4], ["Al", -0.06, -12.2, -14.52], ["Al", -0.01, -12.22, -2.83], ["Al", -0.01, -12.17, -11.68], ["Al", 1.5, -10.68, -7.25], ["Al", 1.53, -10.65, -10.05], ["Al", 1.54, -10.68, -4.45], ["Al", 3.03, -12.16, -14.54], ["Al", 3.01, -12.25, -2.83], ["Al", 3.05, -12.2, -11.7], ["Al", 4.53, -10.72, -7.29], ["Al", 4.54, -10.68, -10.05], ["Al", 4.51, -10.67, -4.42], ["Al", 6.02, -12.11, -0.04], ["Al", 6.08, -12.12, -2.87], ["Al", 6.1, -12.16, -11.66], ["Al", 7.86, -10.79, -10.03], ["Al", 7.63, -10.53, -4.56], ["Al", -3.04, -9.12, -2.82], ["Al", -3.1, -9.01, -11.94], ["Al", -1.55, -7.75, -7.14], ["Al", -1.64, -7.73, -10.04], ["Al", -1.48, -7.58, -4.41], ["Al", 0.13, -9.26, -0.1], ["Al", 0.08, -9.12, -2.87], ["Al", 0.11, -9.08, -11.69], ["Al", 1.52, -7.68, -7.26], ["Al", 1.57, -7.48, -4.5], ["Al", 3.06, -9.16, -14.54], ["Al", 3.05, -9.09, -2.84], ["Al", 2.98, -9.1, -11.74], ["Al", 4.58, -7.69, -7.37], ["Al", 4.54, -7.6, -10.13], ["Al", 4.59, -7.49, -4.48], ["Al", 6.03, -9.19, -14.52], ["Al", 6.13, -9.08, -2.81], ["Al", 6.12, -9.22, -11.63], ["Al", 7.65, -7.51, -10.14], ["Al", 9.16, -9.16, -0.03], ["Al", 9.08, -9.06, -2.86], ["Al", 9.22, -9.18, -11.66], ["Al", 10.79, -7.5, -7.23], ["Al", 10.67, -7.41, -10.15], ["Al", 10.76, -7.57, -4.36], ["Al", 9.13, -12.12, -2.83], ["Al", -1.44, -4.58, -4.45], ["Al", 0.04, -6.04, -0.07], ["Al", 0.11, -5.99, -2.79], ["Al", 1.4, -4.55, -7.38], ["Al", 3.06, -6.1, -14.47], ["Al", 3.08, -6.04, -2.69], ["Al", 2.94, -6.08, -11.74], ["Al", 4.56, -4.5, -7.4], ["Al", 4.58, -4.61, -10.14], ["Al", 6.06, -6.14, -14.46], ["Al", 6.11, -6.11, -2.71], ["Al", 6.2, -6.02, -11.69], ["Al", 7.58, -4.58, -7.31], ["Al", 9.03, -6.17, -2.81], ["Al", 0.05, -3.04, -0.02], ["Al", 0.1, -3.15, -2.81], ["Al", -0.04, -3.16, -11.58], ["Al", 1.46, -1.45, -10.13], ["Al", 1.55, -1.61, -4.47], ["Al", 3.03, -2.99, -14.44], ["Al", 3.09, -3.16, -2.76], ["Al", 2.9, -3.14, -11.64], ["Al", 6.1, -3.15, -2.77], ["Al", 6.14, -3.07, -11.68], ["Al", 0.03, -0.02, -0.05], ["Al", -6.08, -12.18, -2.81], ["Al", 6.0, -18.13, -11.72], ["Ru", 4.4, -16.64, -10.25], ["Ru", 4.57, -16.73, -13.18], ["Ru", 4.48, -16.78, -1.53], ["Ru", -1.77, -13.68, -7.31], ["Ru", -1.58, -13.71, -12.92], ["Ru", -1.55, -13.72, -1.53], ["Ru", 1.49, -13.7, -13.01], ["Ru", 1.49, -13.75, -1.48], ["Ru", 2.89, -15.3, -3.01], ["Ru", 2.95, -15.31, -5.81], ["Ru", 3.04, -15.22, -8.61], ["Ru", 4.55, -13.68, -13.06], ["Ru", 4.53, -13.69, -1.55], ["Ru", 6.05, -15.23, -5.68], ["Ru", 6.05, -15.21, -8.67], ["Ru", 7.63, -13.77, -10.31], ["Ru", 7.4, -13.69, -13.16], ["Ru", 7.57, -13.68, -1.58], ["Ru", -4.63, -10.6, -13.11], ["Ru", -4.58, -10.63, -1.56], ["Ru", -3.07, -12.16, -14.54], ["Ru", -3.06, -12.15, -5.65], ["Ru", -3.08, -12.1, -8.9], ["Ru", -1.52, -10.6, -13.01], ["Ru", -1.54, -10.65, -1.53], ["Ru", -0.06, -12.23, -5.73], ["Ru", -0.07, -12.2, -8.82], ["Ru", 1.52, -10.68, -13.0], ["Ru", 1.54, -10.7, -1.59], ["Ru", 3.01, -12.21, -5.75], ["Ru", 3.03, -12.21, -8.8], ["Ru", 4.56, -10.66, -12.96], ["Ru", 4.56, -10.64, -1.58], ["Ru", 6.09, -12.12, -5.73], ["Ru", 6.19, -12.17, -8.74], ["Ru", 7.8, -10.48, -7.27], ["Ru", 7.66, -10.72, -13.03], ["Ru", 7.63, -10.66, -1.49], ["Ru", -3.12, -8.91, -14.54], ["Ru", -3.06, -9.15, -5.63], ["Ru", -3.1, -9.16, -8.65], ["Ru", -1.28, -7.72, -13.31], ["Ru", -1.48, -7.6, -1.59], ["Ru", 0.03, -9.14, -5.68], ["Ru", 0.01, -9.14, -8.76], ["Ru", 1.54, -7.52, -10.25], ["Ru", 1.49, -7.6, -13.13], ["Ru", 1.55, -7.61, -1.53], ["Ru", 3.06, -9.1, -5.72], ["Ru", 3.04, -9.13, -8.77], ["Ru", 4.6, -7.61, -12.92], ["Ru", 4.57, -7.61, -1.46], ["Ru", 5.94, -9.17, -5.85], ["Ru", 6.16, -9.17, -8.83], ["Ru", 7.62, -7.77, -7.11], ["Ru", 7.46, -7.55, -4.43], ["Ru", 7.6, -7.75, -13.01], ["Ru", 7.62, -7.63, -1.35], ["Ru", 9.36, -9.03, -5.72], ["Ru", 9.21, -8.87, -8.79], ["Ru", 10.74, -7.71, -13.05], ["Ru", 10.7, -7.62, -1.55], ["Ru", -3.05, -6.29, -14.45], ["Ru", -2.92, -6.33, -11.8], ["Ru", -3.04, -6.07, -5.73], ["Ru", -3.06, -6.3, -8.58], ["Ru", -1.68, -4.53, -7.46], ["Ru", -1.58, -4.65, -10.07], ["Ru", -1.55, -4.59, -13.13], ["Ru", -1.53, -4.57, -1.54], ["Ru", -0.3, -6.28, -11.58], ["Ru", -0.01, -6.05, -5.86], ["Ru", -0.13, -6.27, -8.7], ["Ru", 1.3, -4.82, -10.16], ["Ru", 1.68, -4.68, -4.29], ["Ru", 1.39, -4.6, -13.01], ["Ru", 1.59, -4.54, -1.36], ["Ru", 3.1, -6.01, -5.97], ["Ru", 3.02, -6.1, -8.76], ["Ru", 4.56, -4.7, -4.27], ["Ru", 4.55, -4.55, -12.92], ["Ru", 4.61, -4.56, -1.32], ["Ru", 6.0, -6.07, -5.98], ["Ru", 6.12, -6.1, -8.81], ["Ru", 7.83, -4.5, -10.25], ["Ru", 7.5, -4.7, -4.32], ["Ru", 7.62, -4.52, -13.14], ["Ru", 7.65, -4.6, -1.38], ["Ru", 9.16, -6.17, -14.36], ["Ru", 9.15, -6.08, -11.78], ["Ru", 9.14, -6.11, -5.77], ["Ru", 9.13, -6.04, -8.67], ["Ru", 0.05, -3.06, -5.83], ["Ru", -0.06, -2.92, -8.77], ["Ru", 1.73, -1.45, -7.3], ["Ru", 1.47, -1.48, -12.94], ["Ru", 1.57, -1.51, -1.53], ["Ru", 3.03, -3.18, -5.85], ["Ru", 2.95, -3.1, -8.89], ["Ru", -0.06, -15.21, -14.49], ["Ru", 6.03, -3.14, -5.84], ["Ru", 6.07, -3.03, -8.79], ["Ru", -6.04, -12.19, -5.7], ["Ru", 6.1, -18.19, -8.77]]}, "notes_on_the_results": {"doubts": ["A cell changed its shape by 4%, which a film's surroundings might not allow."]}, "run_times": ["relaxations with the learned potential PET-MAD, and not DFT, 4 runs (200 atoms): 22 to 1,108 s each on 4 vCPUs (AMD EPYC, Intel Xeon).", "PBEsol relaxation, in VASP, 13 runs (200 atoms): 386 to 12,591 s each on 32 vCPUs (AMD EPYC, Intel Xeon).", "r²SCAN single point with optical matrix elements, in VASP, 6 runs (200 atoms): 910 to 12,727 s each on 32 vCPUs (AMD EPYC, Intel Xeon).", "PBEsol single point with optical matrix elements, in VASP, 6 runs (200 atoms): 976 to 5,555 s each on 32 vCPUs (AMD EPYC).", "LDA single point with optical matrix elements, in VASP, 6 runs (200 atoms): 733 to 5,060 s each on 32 vCPUs (AMD EPYC, Intel Xeon)."]}